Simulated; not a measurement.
{"formula": "CaPdP", "space_group": "Pmc2_1", "property": "optical response and colour of a metal", "method": {"name": "r²SCAN", "program": "dft", "known_error": "In our tests on 21 metals, its reflectance near 633 nm missed the measured one by 4 percentage points in the median, but by 19 to 28 in copper, TiN and AuAl₂, and in an earlier test by 38 in VN."}, "notes": ["The spectrum is that of independent particles, without local fields or spin–orbit coupling. The free electrons' damping isn't calculated, but taken as 0.1 eV. The transitions between bands are smeared by 0.1 eV, and their lifetimes, which would smooth peaks and dips, are left out.", "A reflectance is a flat surface's at normal incidence, and the colour is that of its mirror reflection in daylight. They and ε are means over polarisations. The film is free-standing and has that mean ε, and the sunlight is AM1.5G. The sphere is far smaller than the wavelength, and a value for a range is a mean over photon energy. The dip is the lowest clear local minimum from 390 to 750 nm, and its place is only rough."], "caution": "Some of these results are doubtful; see the notes after them.", "structure": {"cell": {"a": 4.286, "b": 8.37, "c": 6.625}, "sites": [["Ca", "2a", 0, 0.0851, 0], ["Ca", "2a", 0, 0.3749, 0.4336], ["Pd", "2b", 0.5, 0.1571, 0.6834], ["Pd", "2b", 0.5, 0.3357, 0.0637], ["P", "2b", 0.5, 0.1198, 0.3148], ["P", "2b", 0.5, 0.4259, 0.7386]], "relaxed_in": "r²SCAN", "starting_structure": "a calculated one from the Open Quantum Materials Database"}, "values": {"unscreened_plasma_energy_of_free_electrons_eV": null, "polarisation_of_plasmon_and_onset": "none, as they are those of the mean ε", "lowest_plasmon_eV": null, "interband_onset_eV": 0.64, "reflectance_percent": {"450 nm": 47, "550 nm": 47, "633 nm": 45, "650 nm": 46}, "permittivity_at_633_nm": {"ε1": 5.4, "ε2": 14}, "dip_in_reflectance": {"wavelength_nm": 600, "reflectance_percent": 45}, "interband_ε2": {"0.5 eV": 0.68, "0.75 eV": 2.4, "1 eV": 9.3, "1.25 eV": 26, "1.5 eV": 22, "2 eV": 14, "3 eV": 9.8, "5 eV": 5.5}, "colour_CIELAB": {"L*": 74, "a*": -2, "b*": -1, "C*": 2}, "sunlight_absorbed_by_an_opaque_piece_percent": 54, "daylight_through_a_10_nm_film_percent": 30, "width_of_hyperbolic_range_eV": 0.0, "absorption_of_a_small_sphere_in_water_um2_per_um3": {"400 to 700 nm": 13, "700 to 1350 nm": 2.3}, "mean_interband_ε2_from_800_to_2500_nm": 13}, "ground_state": {"method": "r²SCAN", "program": "dft", "energy_above_hull_meV_per_atom": 0, "magnetic_order": "none"}, "notes_on_the_results": {"notes": ["In this method it is a semimetal, whose few free carriers depend on how the Fermi level is smeared. Their plasma energy comes out about 0.5 eV (0.4 along a, 0.4 along b and 0.6 along c), which is too rough to count as a value, and the plasmon gets none either.", "Up to 8 eV, the mean ε₂ of the transitions between bands has a local peak of 25 at 1.3 eV. It first reaches 1 at 0.64 eV.", "At 633 nm, by axis, ε is 11 + 2.2i along a, 9.4 + 18i along b and −4.4 + 22i along c. Depending on the polarisation, it reflects 30% along a, 47% along b and 59% along c, a contrast of 30 points by the unrounded values.", "The absorption of a small sphere of it in water has no strong, clear peak between 0.5 and 5 eV, but rises to 56 μm² per μm³ by 5 eV. The sphere's plasmon needs ε₁ near −3.5 and a small ε₂.", "From 5.78 eV to 7.80 eV, ε₁ is negative for one polarisation and positive for another, and that is the widest of several such stretches. But to count as hyperbolic it has to be larger in size than ε₂ in both, and no such range is 0.05 eV wide. Within that stretch it comes nearest at 6.76 eV, where ε is 0.93 + 5.2i along a, −0.74 + 4.2i along b and −0.51 + 4.3i along c.", "The remaining notes are on the crystal's structure and ground state.", "The ground state's bands, in r²SCAN, touch or overlap only slightly, and that functional can close a real gap."]}, "run_times": {"this_property": ["r²SCAN single point with independent-particle optics (12 atoms, 240 k-points, 60-point k-mesh for the optics, 175 bands, k·p interpolation between the k-points): 2.1 min on 4 vCPUs (AMD EPYC)."]}}